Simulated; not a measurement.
{"formula": "Pt3Bi4Te2", "space_group": "P31m", "property": "relaxed structure and formation energy", "method": {"name": "r²SCAN+rVV10", "program": "dft", "known_error": "On layered crystals in our tests, it missed measured formation enthalpies by 0.08 eV per atom and volumes by 1.9% on average. Its competing phases and elements may have used any of our builds. Put on one zero, their energies agreed within 0.13 meV per atom in nine of ten, but about one magnetic run in fifty ended in another state."}, "notes": ["A learned potential took the relaxation's first steps, and DFT finished it. No distortion of lower symmetry was looked for, except any that an order of spins or orbitals brings, so the crystal may be unstable against one.", "The values with spin–orbit coupling rest on a further run, with no atom moved. All the others leave it out. In our tests on four compounds of Pb, formation energies lay 0.12 eV per atom below measured enthalpies on average without the coupling, and 0.03 below with it.", "The hull is built from a list of measured and predicted phases of these elements, in the same method. Most of those were relaxed by a learned potential and then loosely by DFT, which in a few left the potential's cell as it was.", "In our tests the cohesive energies of 22 transition metals missed by 0.4 eV per atom on average, and a compound carries its elements' errors in proportion.", "Without spin–orbit coupling, which lowers free atoms of Tl, Pb, Bi and Po, the cohesive energy is too high.", "The states at the Fermi level are averaged over about 0.1 eV.", "A label such as Bi1 counts that element's sites, in the structure's order.", "The formation energy is relative to fcc Pt, rhombohedral Bi and trigonal Te.", "Our list of phases has no other structure of this formula, so none was compared."], "structure": {"cell": {"a": 7.07, "c": 5.463}, "sites": [["Pt", "3c", 0.3393, 0, 0], ["Bi", "1a", 0, 0, 0.2545], ["Bi", "3c", 0.6788, 0, 0.7325], ["Te", "2b", "1/3", "2/3", 0.2402]], "relaxed_in": "r²SCAN+rVV10", "before_relaxation": {"source": "a calculated one, made by putting other elements into a structure from the Materials Project or the Crystallography Open Database and relaxing it with the learned potential PET-OMat", "space_group": "P31m", "cell": {"a": 7.156, "c": 5.654}, "sites": [["Pt", "3c", 0.3399, 0, 0], ["Bi", "1a", 0, 0, 0.249], ["Bi", "3c", 0.6788, 0, 0.7417], ["Te", "2b", "1/3", "2/3", 0.2323]]}}, "values": {"formation_energy_eV_per_atom": -0.31, "energy_above_hull_meV_per_atom": 27, "cohesive_energy_eV_per_atom": 4.04, "band_gap_eV": 0.0, "states_at_fermi_level_per_eV_per_atom": 0.38, "unenhanced_sommerfeld_coefficient_mJ_per_K2_per_mol_of_atoms": 0.89, "density_g_per_cm3": 11.77, "volume_Å3_per_atom": 26.28, "magnetic_order": "none", "formation_energy_with_spin_orbit_eV_per_atom": -0.275, "band_gap_with_spin_orbit_eV": 0.0, "states_at_fermi_level_with_spin_orbit_per_eV_per_atom": 0.35, "dimensions_of_bonding": 2, "is_polar": true, "nearest_neighbours_Å": {"Pt–Te": 2.68, "Pt–Bi": 2.76}, "neighbours": {"Pt": "2 Te at 2.68 Å and 4 Bi (2 at 2.76, 1 at 2.77 and 1 at 2.81 Å)", "Bi1": "3 Pt at 2.77 Å [trigonal pyramid]", "Bi2": "3 Pt (2 at 2.76 and 1 at 2.81 Å), 1 Bi at 3.46 Å and 4 Te (2 at 3.61 and 2 at 3.67 Å) [1 more Bi at 3.65 Å]", "Te": "3 Pt at 2.68 Å and 6 Bi (3 at 3.61 and 3 at 3.67 Å) [TePt₃ trigonal pyramid]"}, "lowest_mixture_of_other_formulas": [{"formula": "BiPtTe", "space_group": "P2_13", "share_of_atoms": 0.667, "formation_energy_eV_per_atom": -0.368, "structure_is_from": "the Materials Project"}, {"formula": "PtBi2", "space_group": "Pbca", "share_of_atoms": 0.333, "formation_energy_eV_per_atom": -0.274, "structure_is_from": "the Materials Project"}], "energy_above_that_mixture_meV_per_atom": 27}, "notes_on_the_results": {"notes": ["Through its 4 Te, Bi2 shares edges with 6 Bi, and corners with 8 Bi (Bi–Te–Bi 141°). That count leaves out Pt.", "The strongest bonds, judged by their lengths, form layers, and the shortest contact between those is Bi–Bi at 3.46 Å.", "No lower state came from starting with parallel spins."]}, "run_times": {"relaxation_and_ground_state": ["r²SCAN+rVV10 single point, 4 runs (9 atoms): from 7 s (175 k-points, light settings) to 29 s (175 k-points, spin-polarised, light settings) on 4 vCPUs, summing to 74 s.", "r²SCAN+rVV10 relaxation, 2 runs (9 atoms): 26 s (175 k-points, 7 steps) and 1.8 min (441 k-points, 5 steps) on 4 vCPUs.", "r²SCAN+rVV10 single point with band energies (9 atoms, 252 k-points, bands at 138 k-points): 31 s on 4 vCPUs (AMD EPYC 9R45).", "r²SCAN+rVV10 single point with density of states (9 atoms, 96 k-points, 768-point k-mesh for the density of states): 18 s on 4 vCPUs (Intel Xeon 6975P-C).", "r²SCAN+rVV10+SOC single point with density of states (9 atoms, 96 k-points, 768-point k-mesh for the density of states): 88 s on 4 vCPUs (Intel Xeon 6975P-C).", "Together these used 23 vCPU-minutes."]}}